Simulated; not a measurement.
{"formula": "Ir2ZnAl8", "space_group": "C2/m", "property": "optical response and colour of a metal", "method": {"name": "r²SCAN", "program": "dft", "known_error": "In our tests on 21 metals, its reflectance near 633 nm missed the measured one by 4 percentage points in the median, but by 19 to 28 in copper, TiN and AuAl₂, and in an earlier test by 38 in VN."}, "notes": ["The spectrum is that of independent particles, without local fields or spin–orbit coupling. The free electrons' damping isn't calculated, but taken as 0.1 eV. The transitions between bands are smeared by 0.1 eV, and their lifetimes, which would smooth peaks and dips, are left out.", "A reflectance is a flat surface's at normal incidence, and the colour is that of its mirror reflection in daylight. They and ε are means over polarisations. The film is free-standing and has that mean ε, and the sunlight is AM1.5G. The sphere is far smaller than the wavelength, and a value for a range is a mean over photon energy.", "The lowest plasmon is taken as the first energy at which ε₁ rises through zero with an ε₂ under 2, or under 5 if that zero is sharp. The strongest peak of energy loss can lie far higher. Over 8 eV ε₁ often grazes zero, so the plasmon can be many eV wide, and another zero could have counted. Its energy hasn't been tested against measurement."], "structure": {"cell": {"a": 6.91, "b": 13.967, "c": 4.716, "beta": 132.16}, "sites": [["Ir", "4g", 0, 0.3408, 0], ["Zn", "2a", 0, 0, 0], ["Al", "4h", 0, 0.1021, 0.5], ["Al", "4i", 0.438, 0, 0.6899], ["Al", "8j", 0.2463, 0.3175, 0.7513]], "relaxed_in": "r²SCAN", "starting_structure": "a calculated one from the Alexandria database"}, "values": {"unscreened_plasma_energy_of_free_electrons_eV": 4.15, "least_unscreened_plasma_energy_over_polarisations_eV": 3.7, "polarisation_of_plasmon_and_onset": "in the direction in which the crystal conducts best", "lowest_plasmon_eV": 18.46, "interband_onset_eV": null, "reflectance_percent": {"450 nm": 53, "550 nm": 56, "633 nm": 53, "650 nm": 53}, "permittivity_at_633_nm": {"ε1": 8.5, "ε2": 25}, "interband_ε2": {"0.5 eV": 41, "0.75 eV": 34, "1 eV": 32, "1.25 eV": 32, "1.5 eV": 24, "2 eV": 25, "3 eV": 23, "5 eV": 9.6}, "colour_CIELAB": {"L*": 79, "a*": -2, "b*": 1, "C*": 2}, "sunlight_absorbed_by_an_opaque_piece_percent": 43, "daylight_through_a_10_nm_film_percent": 17, "width_of_hyperbolic_range_eV": 0.0, "absorption_of_a_small_sphere_in_water_um2_per_um3": {"400 to 700 nm": 10, "700 to 1350 nm": 4.7}, "mean_interband_ε2_from_800_to_2500_nm": 32}, "ground_state": {"method": "r²SCAN", "program": "dft", "energy_above_hull_meV_per_atom": 41, "magnetic_order": "none"}, "notes_on_the_results": {"notes": ["The free electrons' plasma energy is 4.15 eV (4.8 along b, 3.9 at 21° from a and 3.7 at 21° from c). The plasmon is given for light polarised in the direction in which the crystal conducts best. That polarisation's ε₁ first rises through zero at 0.94 eV, but with an ε₂ of 34 that is too damped to count as a plasmon. The lowest zero that is sharp, or has little loss, is the plasmon at 18.46 eV.", "For light polarised in the direction in which the crystal conducts best, the ε₂ of the transitions between bands is already over 1 at 0.3 eV, the lowest energy that is looked at, so no onset is given. A clear window, in which it stays under 1 just above the plasmon, is looked for only where the plasmon lies under 5 eV.", "At 633 nm, depending on the polarisation, the reflectance runs from 48 to 56%, a contrast of 8 points.", "The absorption of a small sphere of it in water has no strong, clear peak between 0.5 and 5 eV, but rises to 54 μm² per μm³ by 5 eV. The sphere's plasmon needs ε₁ near −3.5 and a small ε₂.", "From 2.21 eV to 3.14 eV, ε₁ is negative for one polarisation and positive for another, and that is the widest of several such stretches. But to count as hyperbolic it has to be larger in size than ε₂ in both, and no such range is 0.05 eV wide. Within that stretch it comes nearest at 2.97 eV, where ε is −3.0 + 21i at 24° from a and 4.1 + 27i at 66° from c."]}, "run_times": {"this_property": ["r²SCAN single point with independent-particle optics (11 atoms, 360 k-points, 180-point k-mesh for the optics, 98 bands, k·p interpolation between the k-points): 31 s on 16 vCPUs (AMD EPYC)."]}}